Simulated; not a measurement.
{"formula": "TaFeRuAl", "space_group": "F-43m", "property": "effective masses", "method": {"name": "r²SCAN without spin–orbit coupling or phonons, as the bare bands' conductivity masses, averaged over each edge's carriers at 300 K", "program": "The DFT code and BoltzTraP2 26.3.1", "known_error": "We have no test on the edges of a gap that may lie between d levels, whose masses depend strongly on the functional."}, "notes": ["The distance to the next band is the least at one k-point, among the states within 0.1 eV of the edge.", "Spin–orbit coupling on its heavy atoms can change the masses markedly.", "The remaining notes are on the crystal's structure and ground state.", "r²SCAN puts the magnetic metals Cr, Fe and Co too low in energy beside many of their compounds, so one that has been made can seem unstable, most of all where that element is among its competing phases.", "In an intermetallic compound, boride, carbide or silicide of a transition metal, the gap in r²SCAN can be too wide as well as too narrow."], "caution": "Some of these results are doubtful; see the notes after them.", "values": {"electron_mass_mₑ": 0.35, "electron_density_of_states_mass_mₑ": 0.68, "effective_density_of_conduction_states_at_300_K_per_cm3": 1.4e+19, "conduction_bottom_at": "X", "distance_to_the_next_conduction_band_eV": 0.06, "hole_mass_mₑ": 0.5, "hole_density_of_states_mass_mₑ": 1.0, "effective_density_of_valence_states_at_300_K_per_cm3": 2.6e+19, "valence_top_at": "Γ", "distance_to_the_next_valence_band_eV": 0.0}, "structure": {"cell": {"a": 6.023}, "sites": [["Ta", "4a", 0, 0, 0], ["Fe", "4c", 0.25, 0.25, 0.25], ["Ru", "4d", 0.75, 0.75, 0.75], ["Al", "4b", 0.5, 0.5, 0.5]], "relaxed_in": "r²SCAN", "starting_structure": "a calculated one from the Open Quantum Materials Database"}, "ground_state": {"method": "r²SCAN", "program": "dft", "energy_above_hull_meV_per_atom": 31, "magnetic_order": "none"}, "notes_on_the_results": {"notes": ["Three bands meet at the valence top, to within 5 meV.", "The gap of these bands, 0.49 eV, is well under HSE06's with spin–orbit coupling, 1.12, but HSE06 can overstate the gaps of such compounds, so either may be the nearer."]}, "run_times": {"this_property": ["r²SCAN single point with band energies, 6 runs (4 atoms, 432 k-points): from 6 s (bands at 45 k-points) to 12 s (bands at 320 k-points) on 4 vCPUs (AMD EPYC), summing to 55 s.", "BoltzTraP2, band interpolation and Boltzmann transport (4 atoms, 5 bands, 489 irreducible k-points): 30 s on 4 vCPUs (AMD EPYC).", "Together these used 5.7 vCPU-minutes."]}}